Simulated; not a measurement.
{"formula": "Mn2Rh9Ir", "space_group": "P4/mmm", "property": "altermagnetism and spin splitting", "method": {"name": "r²SCAN", "program": "dft", "known_error": "Its classing of a given order agreed with a second analysis for all 137 antiferromagnets in our tests, so it is as sure as the calculated order and structure."}, "notes": ["In the calculated order, spins are opposed in all of the Mn–Mn pairs at 3.78 Å and in none at 3.80 Å. The real crystal's pattern can be another.", "The values leave out spin–orbit coupling.", "The remaining notes are on the crystal's structure and ground state.", "r²SCAN can give a metal moments that are too large, or that the real one lacks, and can choose the wrong order."], "structure": {"cell": {"a": 3.797, "c": 11.456}, "sites": [["Mn", "2g", 0, 0, 0.3352], ["Rh", "1c", 0.5, 0.5, 0], ["Rh", "2e", 0, 0.5, 0.5], ["Rh", "2h", 0.5, 0.5, 0.3332], ["Rh", "4i", 0, 0.5, 0.165], ["Ir", "1a", 0, 0, 0]], "relaxed_in": "r²SCAN", "starting_structure": "a calculated one from the Alexandria database"}, "values": {"is_altermagnet": false, "largest_spin_moment_within_a_sphere_μB": 3.73}, "ground_state": {"method": "r²SCAN", "program": "dft", "energy_above_hull_meV_per_atom": 14, "magnetic_order": "antiferromagnetic"}, "notes_on_the_results": {"notes": ["It isn't an altermagnet, since an inversion takes one spin's atoms to the other's, which makes the two spins' bands the same at every k-point. None of the orders that were searched is one."]}}